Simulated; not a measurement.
{"formula": "Ti3O5", "space_group": "C2/m", "property": "lattice thermal conductivity", "of": {"temperature_K": 600}, "method": {"name": "the phonons' Boltzmann equation with three-phonon, four-phonon and isotope scattering but none by spins, and wave-like tunnelling between branches, on forces from r²SCAN+U", "program": "The DFT code, phono3py 4.13 and FourPhonon 1.3, with our own scripts for the force constants", "known_error": "In our test of r²SCAN near 300 K on 7 crystals with such strongly damped phonons, it was typically a factor of 1.4 from the measured value, and mostly too low. None of those was a metal or a magnet, or held hydrogen."}, "notes": ["The conductivity is a mean over directions, for the perfect lattice as it is at 0 K, whether or not that survives to this temperature.", "The force constants were fitted to the forces in 84 randomly displaced supercells, with Born charges found by perturbation theory with PBEsol+U, on the crystal as relaxed in that, with a U of 4 eV on Ti.", "The forces are those of the antiferromagnetic state that was calculated, at 0 K. Heat that the spins carry is left out, and so is their scattering of phonons. That scattering would lower the lattice's part, above all where the spins are disordered. In our test at 300 K, MnF₂, MnO and MnTe, and NiO and Fe₂O₃ with a U, came out at 0.7 to 1.4 times their measured conductivities, but Cr₂O₃ at 3.4 times.", "The strongest bonds set the cubic forces' share, which says little of a loosely held atom.", "The carriers' medians are weighted by the heat that each mode carries, and that of the free path needn't be the product of the other two. These medians follow whichever modes still carry the heat, so more scattering can raise them.", "The carriers' speed along a direction is only its part that way, and the figures that name no direction are of the mean.", "Branches are counted from the lowest at each wavevector.", "The phonons' mesh has 550 wavevectors, and a listed mode's share of the heat is that of all its equivalent wavevectors together. The modes nearest Γ also stand for the longer waves that the mesh misses, so their shares, and those of the lowest frequencies, depend on the mesh.", "Tunnelling between branches is in the conductivity, and is left out of the shares of the heat and of the medians.", "The grains' walls are taken to scatter every phonon. The values by axis within one grain have the bulk crystal's tunnelling.", "An element's sites are numbered in the order in which the structure lists them.", "The heat capacity and the diffusivity too are the vibrations' alone.", "Wavevectors q are in the reciprocal axes of the conventional cell.", "The remaining notes are on the crystal's structure and ground state.", "A real form can lie above another if it is made at high pressure or temperature. DFT can also misrank two forms, as r²SCAN puts rutile above anatase, and hcp Co above bcc.", "r²SCAN+U can choose the wrong magnetic order, or give one to a crystal that really has none.", "A U can give moments to a compound with one d electron that really has none, as it does the metal SrVO₃, and VO₂, whose ions really pair."], "caution": "Some of these results are doubtful; see the notes after them.", "values": {"conductivity_W_per_m_K": 4.6, "conductivity_by_axis_W_per_m_K": {"a": 3.6, "b": 6.6, "c": 3.4}, "principal_conductivities_W_per_m_K": [3.1, 4.0, 6.6], "isotopically_pure_conductivity_W_per_m_K": 4.6, "conductivity_in_100_nm_grains_W_per_m_K": 3.9, "conductivity_by_axis_within_one_100_nm_grain_W_per_m_K": {"a": 2.9, "b": 5.9, "c": 2.8}, "frequency_below_which_heat_is_carried_in_100_nm_grains_cm-1": {"50%": 115, "90%": 376}, "percent_of_heat_by_the_lowest_three_branches_in_100_nm_grains": 56, "lattice_thermal_diffusivity_mm2_per_s": 1.3, "isochoric_heat_capacity_MJ_per_m3_K": 3.4, "heat_carriers": {"median_free_path_nm": 10, "median_speed_km_per_s": 3.8, "median_lifetime_ps": 2.3, "percent_of_heat_capacity_that_carries_half_the_heat": 1.1}, "heat_carriers_along_the_best_direction": {"median_speed_km_per_s": 3.2, "median_lifetime_ps": 1.3, "percent_of_heat_capacity_that_carries_half_the_heat": 1.8}, "heat_carriers_along_the_worst_direction": {"median_speed_km_per_s": 2.8, "median_lifetime_ps": 3.7, "percent_of_heat_capacity_that_carries_half_the_heat": 0.31}, "frequency_below_which_heat_is_carried_cm-1": {"50%": 95, "90%": 352}, "percent_of_heat_by_frequency_cm-1": {"0 to 100": 52, "100 to 200": 23, "200 to 300": 11, "300 to 400": 7, "400 to 500": 1, "500 to 600": 2, "over 600": 4}, "percent_of_heat_by_branch": {"1": 26, "2": 22, "3": 15, "4": 4, "5": 3, "6": 2, "7 to 48": 27}, "modes_that_carry_the_most_heat": [{"branch": 2, "at": "q = (0, 1/11, 0)", "equivalent_wavevectors": 2, "frequency_cm-1": 34, "speed_km_per_s": 4.2, "lifetime_ps": 39, "percent_of_heat": 3.3}, {"branch": 3, "at": "q = (1/5, 0, 0)", "equivalent_wavevectors": 2, "frequency_cm-1": 48, "speed_km_per_s": 7.2, "lifetime_ps": 13, "percent_of_heat": 2.4}, {"branch": 1, "at": "q = (1/5, 0, 0)", "equivalent_wavevectors": 2, "frequency_cm-1": 22, "speed_km_per_s": 3.2, "lifetime_ps": 58, "percent_of_heat": 2.2}, {"branch": 1, "at": "q = (1/5, 1/11, 0)", "equivalent_wavevectors": 4, "frequency_cm-1": 44, "speed_km_per_s": 5.0, "lifetime_ps": 9.5, "percent_of_heat": 1.8}, {"branch": 1, "at": "q = (0, 0, 1/5)", "equivalent_wavevectors": 2, "frequency_cm-1": 28, "speed_km_per_s": 3.7, "lifetime_ps": 32, "percent_of_heat": 1.8}, {"branch": 3, "at": "q = (1/5, 1/11, 0)", "equivalent_wavevectors": 4, "frequency_cm-1": 84, "speed_km_per_s": 8.3, "lifetime_ps": 3.1, "percent_of_heat": 1.6}, {"branch": 1, "at": "q = (0, 1/11, 0)", "equivalent_wavevectors": 2, "frequency_cm-1": 24, "speed_km_per_s": 3.6, "lifetime_ps": 25, "percent_of_heat": 1.5}, {"branch": 3, "at": "q = (0, 0, 1/5)", "equivalent_wavevectors": 2, "frequency_cm-1": 61, "speed_km_per_s": 8.6, "lifetime_ps": 4.5, "percent_of_heat": 1.4}], "heat_capacity_weighted_anharmonic_linewidth_percent_of_frequency": 4.7, "cubic_forces_at_classical_thermal_displacements_percent_of_harmonic": 22, "four_phonon_percent_of_heat_carrying_phonons_scattering": 13, "tunnelling_percent_of_conductivity": 19}, "structure": {"cell": {"a": 9.95, "b": 3.808, "c": 9.507, "beta": 91.59}, "sites": [["Ti", "4i", 0.0605, 0, 0.3579], ["Ti", "4i", 0.1336, 0, 0.0478], ["Ti", "4i", 0.2144, 0, 0.7319], ["O", "4i", 0.0465, 0, 0.8462], ["O", "4i", 0.1247, 0, 0.5631], ["O", "4i", 0.2468, 0, 0.2435], ["O", "4i", 0.3187, 0, 0.9384], ["O", "4i", 0.399, 0, 0.6583]], "relaxed_in": "r²SCAN+U (U = 1.4 eV on Ti)", "starting_structure": "a measured one from the Crystallography Open Database"}, "ground_state": {"method": "r²SCAN+U", "program": "dft", "energy_above_hull_meV_per_atom": 24, "magnetic_order": "antiferromagnetic"}, "notes_on_the_results": {"notes": ["The direction of the lowest principal value lies 36° from c.", "The conductivity would be 13% higher without four-phonon scattering, and unchanged in the relaxation-time approximation.", "Our own correction for the longest sound waves, which phono3py's mesh samples poorly, gives 10% of the conductivity.", "Tunnelling isn't calculated again for the mean values without four-phonon scattering, with one isotope of each element and in grains, but is held at 0.87 W/(m K).", "By the fitted force constants, the lowest optical mode at Γ is 95 cm⁻¹, moving the atoms mostly along b, with 85% of its kinetic energy on Ti (59% on Ti1 and 24% on Ti3) and 15% on O; and the lowest mode of the waves that double the cell, at q = (0, 0, 1/2), is 53 cm⁻¹, moving the atoms mostly along b, with 74% of its kinetic energy on Ti (27% on Ti1 and 26% on Ti2) and 26% on O.", "At 600 K its phonons are strongly damped. Heat then also shifts their frequencies, which is left out, and can change the value by a third or more.", "A separate calculation of its harmonic spectrum, by frozen waves, found no imaginary mode at its own wavevectors.", "The remaining notes are on the crystal's structure and ground state.", "The crystal lies 24 meV per atom above another structure of this formula, one from our own calculations in space group Cmc2_1."]}, "run_times": {"this_property": ["Drawing of randomly displaced supercells: 2 s on 4 vCPUs (AMD EPYC).", "r²SCAN+U single point, 90 runs (spin-polarised): from 24 s (48 atoms, 12 k-points) to 4.3 min (80 atoms, 10 k-points) on 16 vCPUs (AMD EPYC), summing to 1.8 h.", "PBEsol+U single point, 4 runs (16 atoms, spin-polarised): from 12 s (30 k-points, light settings) to 18 s (48 k-points) on 4 vCPUs (AMD EPYC), summing to 60 s.", "PBEsol+U single point (16 atoms, 240 k-points, spin-polarised): 24 s on 16 vCPUs (AMD EPYC).", "PBEsol+U search for the lowest filling of the orbitals, 2 runs (16 atoms, spin-polarised, light settings): 11 s (15 k-points) and 58 s (24 k-points) on 4 vCPUs (AMD EPYC).", "PBEsol+U relaxation (16 atoms, 48 k-points, spin-polarised, 9 steps): 18 s on 16 vCPUs (AMD EPYC).", "PBEsol+U single point with band energies, 2 runs (16 atoms, 240 k-points, spin-polarised): 18 s (bands at 16 k-points) and 40 s (bands at 106 k-points) on 16 vCPUs (AMD EPYC).", "PBEsol+U DFPT permittivity and Born charges with their ground state (16 atoms, 80 k-points, 320-point k-mesh for the field's response in a reduced basis, spin-polarised): 5.4 min on 16 vCPUs (AMD EPYC).", "phono3py and FourPhonon, phonon Boltzmann transport with three-phonon scattering and randomly sampled four-phonon processes, after a fit of force constants to given forces (16 atoms, 550 three-phonon q-points): 4.5 min on 16 vCPUs (AMD EPYC).", "Together these used 32 vCPU-hours."]}}